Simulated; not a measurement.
{"formula": "Ti5MnRu4", "space_group": "P4/mmm", "property": "magnetic moments under pressure", "method": {"name": "r²SCAN, from cells of slightly less and more volume with the shape and atoms relaxed, at 0 K", "program": "dft", "known_error": "In our tests of r²SCAN on three strongly magnetic metals, the net moment's fall with pressure was within 12% of the measured one in two of them, but three times too small in YFe₂, and in 29 crystals whose d ln m/d ln V was 1 or more, another meta-GGA found no magnetic order in half, and typically differed by a factor of two in the rest."}, "notes": ["The remaining notes are on the crystal's structure and ground state.", "r²SCAN can give a metal moments that are too large, or that the real one lacks, and can choose the wrong order."], "caution": "Some of these results are doubtful; see the notes after them.", "structure": {"cell": {"a": 3.053, "c": 15.287}, "sites": [["Ti", "1a", 0, 0, 0], ["Ti", "2g", 0, 0, 0.2018], ["Ti", "2g", 0, 0, 0.4027], ["Mn", "1d", 0.5, 0.5, 0.5], ["Ru", "2h", 0.5, 0.5, 0.1004], ["Ru", "2h", 0.5, 0.5, 0.3012]], "relaxed_in": "r²SCAN", "starting_structure": "a calculated one from the Open Quantum Materials Database"}, "values": {"log_moment_slope_with_log_volume": null, "hydrostatic_bulk_modulus_GPa": null}, "ground_state": {"method": "r²SCAN", "program": "dft", "energy_above_hull_meV_per_atom": 5, "magnetic_order": "ferromagnetic", "kind_of_order_is_decided_in_this_method": false}, "notes_on_the_results": {"notes": ["Under pressure the cell has a strain that costs next to nothing, so no slope is given.", "Its elastic constants didn't settle whether the structure is mechanically stable, and these results are for it with its symmetry kept.", "The remaining notes are on the crystal's structure and ground state.", "The magnetic order is undecided, since the lowest states are too close to rank with confidence."]}, "run_times": {"this_property": ["r²SCAN relaxation in a fixed cell, 3 runs (10 atoms, 676 k-points, spin-polarised): from 44 s (5 steps) to 76 s (9 steps) on 16 vCPUs (AMD EPYC), summing to 3.2 min."]}}